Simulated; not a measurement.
{"formula": "BiAlO3", "space_group": "R3c", "property": "vacancy", "of": {"defect": "Al vacancy", "charge": 0}, "method": {"name": "r²SCAN supercell, relaxed in a fixed cell", "program": "dft", "known_error": "In 25 pure metals the vacancy's energy was 0.3 eV from the measured one on average and up to 1.1 eV off, and five vacancies other than O's in compounds with a gap were 0.2 to 1.1 eV too low; no alloy or metallic compound was checked, and of magnetic compounds only two oxides, whose O vacancies were 0.3 and 0.9 eV too high."}, "notes": ["It is in a supercell of 80 atoms that repeats every 10.7 Å.", "In the compound the chemical potential of Al is at most its element's, and wherever it is lower, the vacancy costs less by as much.", "Only the neutral defect was calculated, though in a crystal with a gap a charged one may cost less.", "The values leave out spin–orbit coupling.", "The remaining notes are on the crystal's structure and ground state.", "The measured crystal that matches it was made under high pressure, and may be only metastable at normal pressure.", "A real form can lie above another if it is made at high pressure or temperature. DFT can also misrank two forms, as r²SCAN puts rutile above anatase, and hcp Co above bcc.", "With spin–orbit coupling a gap in r²SCAN is usually too narrow, so it needn't be nearer the real one than the gap without."], "caution": "Some of these results are doubtful; see the notes after them.", "values": {"formation_energy_with_its_atom_put_in_its_element_eV": 10.93, "the_same_with_no_atom_moved_eV": 14.07, "element_as": "fcc Al (space group Fm-3m)", "change_of_net_moment_muB": 1.0}, "structure": {"cell": {"a": 5.373, "c": 13.358}, "sites": [["Bi", "6a", 0, 0, 0], ["Al", "6a", 0, 0, 0.2241], ["O", "18b", 0.1352, 0.3445, 0.295]], "relaxed_in": "r²SCAN", "starting_structure": "a measured one from the Crystallography Open Database"}, "ground_state": {"method": "r²SCAN", "program": "dft", "energy_above_hull_meV_per_atom": 53, "magnetic_order": "none"}, "notes_on_the_results": {"notes": ["Relaxing moves the nearest atoms: 6 O by between 0.53 Å inwards and 0.24 Å outwards. That counts only the distance from the site, and the whole move is up to 1.43 Å. The distances that shorten by 0.4 Å or more, to under 3.6 Å, are 1 O–O from 2.80 to 1.34 Å, 2 Bi–O from 2.93 to 2.34 Å, 1 Bi–Bi from 3.82 to 3.32 Å, 1 Bi–O from 3.18 to 2.67 Å, 1 Bi–O from 3.18 to 2.77 Å, 1 Bi–O from 4.37 to 3.28 Å and 6 more, which may include new bonds.", "The crystal's gap in r²SCAN is 3.45 eV, and the vacancy leaves 1.0 empty states in it, about 1.0 eV above the valence band. Its filled levels lie up to about 0.3 eV above the valence band.", "Many real oxides, nitrides and halides trap a hole on one or two anions beside a cation's vacancy, and a functional without exact exchange tends to spread it. So such a vacancy's empty levels may lie much deeper in the gap, and nothing here shows that it is a shallow acceptor.", "A learned potential (PET-OMat) gave DFT its first guess. It also pushed the atoms around this vacancy to look for other minima, and the lowest that it reached in that way led DFT to the form that counts. Such a search can miss a still lower one. Four further starting structures for DFT had a new bond between two of the vacancy's anions. Those gave no clearly lower form. Also relaxed: the same site from its first guess, 0.17 eV higher (its largest move is O's 0.44 Å and its shortest new contact is O–O at 3.11 Å); the same site from a starting structure with bonded anions, 0.30 eV higher (its largest move is O's 1.37 Å and its shortest new contact is O–O at 1.37 Å); the same site from a starting structure with bonded anions, 0.89 eV higher (its largest move is O's 1.38 Å, its shortest new contact is O–O at 1.33 Å and its highest filled level lies about 0.5 eV above the valence band); the same site from a starting structure with bonded anions, 1.37 eV higher.", "The remaining notes are on the crystal's structure and ground state.", "Another structure of this formula, one built by analogy with a form of BiGaO₃, in space group Pcca, lies 7 meV per atom below the crystal.", "Without spin–orbit coupling, a wide gap in r²SCAN of an oxide of Bi is typically within about 10% of the measured edge of absorption."]}, "run_times": {"this_property": ["The learned potential PET-OMat, relaxations of a supercell with a vacancy (79 atoms, 1 defect position): 55 s on 16 vCPUs (Intel Xeon).", "r²SCAN relaxation in a fixed cell, 15 runs (9 k-points): from 28 s (79 atoms, spin-polarised, 2 steps) to 2.1 min (79 atoms, spin-polarised, 9 steps) on 16 vCPUs, summing to 18 min.", "r²SCAN single point, 16 runs (79 atoms, spin-polarised): from 26 s (9 k-points) to 97 s (16 k-points) on 16 vCPUs (AMD EPYC), summing to 13 min.", "r²SCAN single point, 2 runs (10 atoms): 5 s (72 k-points) and 5 s (128 k-points) on 4 vCPUs (AMD EPYC).", "Together these used 8.5 vCPU-hours.", "Its runs, timed or not, include those on the perfect crystal, but not any shared ones behind its element's energy."]}}